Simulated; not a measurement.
{"formula": "Sr3Co2TaO9", "space_group": "C2", "property": "relaxed structure and formation energy", "method": {"name": "r²SCAN+U (U = 2.3 eV on Co)", "program": "dft", "known_error": "On oxides and halides with a U in our tests, it missed measured formation enthalpies by 0.03 eV per atom and volumes by 1% on average. Its competing phases and elements may have used any of our builds. Put on one zero, their energies agreed within 0.13 meV per atom in nine of ten, but about one magnetic run in fifty ended in another state."}, "notes": ["A learned potential took the relaxation's first steps, and DFT finished it. No distortion of lower symmetry was looked for, except any that an order of spins or orbitals brings, so the crystal may be unstable against one.", "The values with spin–orbit coupling rest on a further run, with no atom moved and the spins started along c. All the others leave it out.", "The hull is built from a list of measured and predicted phases of these elements, in the same method. Most of those were relaxed by a learned potential and then loosely by DFT, which in a few left the potential's cell as it was.", "The energies of the metals with a U, and of O₂, F₂ and Cl₂, each have a shift that is fitted to measured formation enthalpies.", "A label such as Sr1 counts that element's sites, in the structure's order.", "The formation energy is relative to fcc Sr (ferromagnetic in r²SCAN, unlike the real metal; the moments lower that metal by about 8 meV per Sr atom), Co's fitted energy, bcc Ta and O₂'s fitted energy.", "Our list of phases has no other structure of this formula, so none was compared.", "Its gap is called direct or indirect in the zone of the magnetic cell, which is twice as large as the crystal's primitive cell and folds its bands.", "In our tests on oxides, the gap in r²SCAN with a U missed measured ones by 0.5 eV on average, and was about as often too wide as too narrow.", "r²SCAN+U can choose the wrong magnetic order, or give one to a crystal that really has none.", "With a U, an order of the d orbitals can distort a crystal far more than it really does."], "caution": "Some of these results are doubtful; see the notes after them.", "structure": {"cell": {"a": 9.61, "b": 5.558, "c": 6.805, "beta": 90.55}, "sites": [["Sr", "2a", 0, 0, 0], ["Sr", "4c", 0.1655, 0.5024, 0.3239], ["Co", "4c", 0.1665, 0.5038, 0.8384], ["Ta", "2b", 0, 0.0072, 0.5], ["O", "2a", 0, 0.4853, 0], ["O", "4c", 0.082, 0.7702, 0.6728], ["O", "4c", 0.0845, 0.2717, 0.6658], ["O", "4c", 0.1673, 0.0115, 0.3359], ["O", "4c", 0.2496, 0.2043, 0.9936]], "relaxed_in": "r²SCAN+U (U = 2.3 eV on Co)", "before_relaxation": {"source": "a calculated one from the Alexandria database", "space_group": "P-3m1", "cell": {"a": 5.589, "c": 6.825}, "sites": [["Sr", "1a", 0, 0, 0], ["Sr", "2d", "1/3", "2/3", 0.3191], ["Co", "2d", "1/3", "2/3", 0.8393], ["Ta", "1b", 0, 0, 0.5], ["O", "3e", 0.5, 0, 0], ["O", "6i", 0.167, 0.833, 0.6689]]}}, "values": {"formation_energy_eV_per_atom": -2.528, "energy_above_hull_meV_per_atom": 34, "band_gap_eV": 0.47, "gap_is_direct": true, "least_direct_gap_eV": 0.47, "density_g_per_cm3": 6.45, "volume_Å3_per_atom": 12.11, "magnetic_order": "antiferromagnetic", "kind_of_order_is_decided_in_this_method": true, "net_moment_μB_per_formula_unit": 0.0, "formation_energy_with_spin_orbit_eV_per_atom": -2.527, "band_gap_with_spin_orbit_eV": 0.41, "dimensions_of_bonding": 3, "is_polar": true, "nearest_neighbours_Å": {"Co–O": 1.78, "Ta–O": 1.93, "Sr–O": 2.57}, "neighbours": {"Sr1 and Sr2": "12 O at 2.57 to 2.92 Å [SrO₁₂ cuboctahedron]", "Co": "6 O at 1.78 to 2.12 Å [CoO₆ octahedron, uneven bonds, angles 86 to 94°]", "Ta": "6 O (2 at 1.93, 2 at 1.97 and 2 at 2.02 Å) [TaO₆ octahedron, angles 87 to 94°]", "O1": "2 Co at 1.95 Å (174° apart) and 4 Sr (1 at 2.70, 2 at 2.71 and 1 at 2.86 Å)", "O2, O3 and O4": "1 Ta at 1.93 to 2.02 Å, 1 Co at 1.91 to 2.03 Å (Ta–O–Co 176 to 177°) and 4 Sr at 2.69 to 2.92 Å", "O5": "2 Co at 1.78 and 2.12 Å (167° apart) and 4 Sr (1 at 2.57, 1 at 2.65 and 2 at 2.91 Å)"}, "shortest_distances_of_other_pairs_Å": {"Sr–Co": 3.3, "Sr–Ta": 3.4, "Sr–Sr": 3.87, "Co–Co": 3.88, "Co–Ta": 3.93}, "lowest_mixture_of_other_formulas": [{"formula": "Sr2CoTaO6", "space_group": "Fm-3m", "share_of_atoms": 0.667, "formation_energy_eV_per_atom": -2.87, "structure_is_from": "the Materials Project"}, {"formula": "Sr6Co5O15", "space_group": "R3", "share_of_atoms": 0.158, "formation_energy_eV_per_atom": -2.112, "structure_is_from": "the Materials Project"}, {"formula": "SrCo3O6", "space_group": "C2", "share_of_atoms": 0.121, "formation_energy_eV_per_atom": -1.619, "structure_is_by_analogy": true}, {"formula": "SrO2", "space_group": "C2/c", "share_of_atoms": 0.054, "formation_energy_eV_per_atom": -2.196, "structure_is_from": "OQMD"}], "energy_above_that_mixture_meV_per_atom": 34}, "notes_on_the_results": {"notes": ["The crystal's relaxation began in space group P-3m1 with 15 atoms in the primitive cell, and didn't keep that symmetry.", "Through its 12 O, Sr1 shares faces with 6 Sr, 6 Co and 2 Ta, and corners with 12 Sr. Through its 12 O, Sr2 shares faces with 6 Sr, 5 Co and 3 Ta, and corners with 12 Sr. Through its 6 O, Co shares faces with 8 Sr, and corners with 3 Co (Co–O–Co 167 to 174°) and 3 Ta. Through its 6 O, Ta shares faces with 8 Sr, and corners with 6 Co.", "The SrO₂ in the mixture lies 9 meV per atom below a measured form, which is in space group I4/mmm (COD 1010114).", "Occupations of the d shells' natural orbitals, out of 1 for each spin, with U = 2.3 eV on Co: Co, majority 1.00 × 3, 0.98, 0.87 and minority 0.99, 0.42, 0.22, 0.21 × 2.", "The electrons with a U may settle in several states, and this is the lowest that a search found in this cell. The orbitals with a U have less symmetry than the starting structure, and the atoms were free to follow."]}, "run_times": {"relaxation_and_ground_state": ["The learned potential PET-OMat, first guess at the structure, which DFT may not use (15 atoms): 13 s on 4 vCPUs (AMD EPYC).", "r²SCAN+U single point (15 atoms, 72 k-points, spin-polarised): 28 s on 4 vCPUs (AMD EPYC).", "r²SCAN+U search for the lowest filling of the orbitals, 3 runs (spin-polarised, light settings): from 30 s (30 atoms, 8 k-points) to 3.8 min (15 atoms, 18 k-points) on 4 vCPUs (AMD EPYC), summing to 6.4 min.", "r²SCAN+U single point, 9 runs: from 20 s (15 atoms, 120 k-points, light settings) to 42 s (15 atoms, 72 k-points, spin-polarised) on 4 vCPUs (AMD EPYC), summing to 4.4 min.", "r²SCAN+U single point, 17 runs (spin-polarised): from 14 s (15 atoms, 144 k-points, light settings) to 1.7 min (60 atoms, 36 k-points, light settings) on 16 vCPUs (AMD EPYC), summing to 11 min.", "r²SCAN+U relaxation, 6 runs: from 26 s (15 atoms, 240 k-points, 4 steps) to 88 s (15 atoms, 288 k-points, spin-polarised, 9 steps) on 16 vCPUs (AMD EPYC), summing to 4.6 min.", "r²SCAN+U single point with band energies, 3 runs (30 atoms, spin-polarised): from 21 s (36 k-points, bands at 14 k-points) to 1.8 min (120 k-points, bands at 121 k-points) on 16 vCPUs, summing to 3.0 min.", "r²SCAN+U+SOC single point with band energies (30 atoms, 36 k-points, bands at 14 k-points): 47 s on 16 vCPUs (AMD EPYC).", "Together these used 5.8 vCPU-hours."]}}